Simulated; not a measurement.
{"formula": "YMg2Cr3S8", "space_group": "R-3m", "property": "refractive index and optical absorption", "method": {"name": "r²SCAN by independent particles, moved to HSE06's gap, without excitons, local fields, phonons or spin–orbit coupling", "program": "dft", "known_error": "We have no test on magnets, and in our tests on 54 other crystals with direct gaps over 1.2 eV, it missed the refractive index measured below the gap by 3% on average."}, "notes": ["In a magnet one shift for all transitions is crude, and those within an ion's own shell, which colour many such crystals, are missing.", "HSE06 can open a false gap in a magnetic chalcogenide, pnictide or intermetallic compound of V, Cr, Fe, Co or Ni that is really a metal, or make a real gap far too wide: in one of our tests three times the measured one.", "The onsets share the error of HSE06's gap. In our tests on 44 magnetic insulators of 3d metals, HSE06 missed the measured gap, mostly an edge of absorption, by 0.7 eV on average, and was usually too wide.", "The remaining notes are on the crystal's structure and ground state.", "r²SCAN can choose the wrong magnetic order, or give one to a crystal that really has none."], "caution": "The crystal's structure or ground state is in some doubt; see the notes after the results.", "structure": {"cell": {"a": 7.322, "c": 18.297}, "sites": [["Y", "3a", 0, 0, 0], ["Mg", "6c", 0, 0, 0.3755], ["Cr", "9d", 0.5, 0, 0.5], ["S", "6c", 0, 0, 0.2374], ["S", "18h", 0.1587, 0.8413, 0.0961]], "relaxed_in": "r²SCAN", "starting_structure": "a calculated one from the Materials Project"}, "values": {"refractive_index_at_long_wavelengths": 2.48, "electronic_permittivity": 6.17, "refractive_index_at_589_nm": 2.67, "refractive_index_at_589_nm_by_polarisation": {"across c": 2.7, "along c": 2.61}, "birefringence_at_long_wavelengths": 0.064, "birefringence_at_589_nm": 0.09, "abbe_number": null, "onset_of_direct_absorption_at_1_per_μm_eV": 2.78, "onset_above_band_gap_eV": 0.23, "onset_of_direct_absorption_at_10_per_μm_eV": 3.14, "direct_absorption_at_589_nm_per_μm": 0, "efficiency_of_an_ideal_solar_cell_0.5_μm_thick_by_direct_absorption_percent": 6.9}, "ground_state": {"method": "r²SCAN", "program": "dft", "energy_above_hull_meV_per_atom": 53, "magnetic_order": "antiferromagnetic"}, "notes_on_the_results": {"notes": ["Every transition is moved up by 0.93 eV, which makes the least direct gap 2.72 eV, as in HSE06. The band gap in HSE06 is 2.55 eV, and without phonons nothing is absorbed between the two.", "The transition across r²SCAN's least direct gap is weak: its Kane energy 2|p|²/m is 0.05 eV, as a mean over polarisations (0.01 across c and 0.13 along c). The first transition at that point whose mean Kane energy is 1 eV or more lies 1.22 eV higher.", "Some polarisation reaches 1 per μm at 2.73 eV, and at 2.83 eV all of them do, a spread of 0.10 eV. By axis, it is first reached at 2.83 eV across c and 2.73 eV along c.", "Up to 10 eV, the mean ε₂, smoothed, has peaks of 6.6 at 4.3 eV and 7.9 at 5.5 eV.", "The mean index rises by 0.1958 from 656 to 486 nm, for an Abbe number of 8.6, which doesn't count, since the crystal absorbs at or near those wavelengths.", "Sunlight (AM1.5G) offers 5.6 mA/cm² above the band gap of 2.55 eV, of which a film 500 nm thick on a mirror, with no reflection at its front, absorbs 3.3 by direct transitions. With only the radiative loss of a perfect absorber with that gap, a film's efficiency would be 6.9%.", "The remaining notes are on the crystal's structure and ground state.", "Without a U, the gap in r²SCAN of a compound with moments on an open d shell can be several times too narrow."]}, "run_times": {"this_property": ["HSE06 single point with band energies (28 atoms, 16 k-points, bands at 4 k-points, spin-polarised): 1.8 min on 16 vCPUs (AMD EPYC).", "r²SCAN single point with independent-particle optics, 2 runs (28 atoms, 75 k-points, spin-polarised): 33 s (1 k-point for the optics, 85 empty bands) and 20 min (149 empty bands) on 16 vCPUs (AMD EPYC).", "Together these used 5.9 vCPU-hours."]}}